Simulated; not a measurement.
{"material": "amorphous SiO₂/largely crystalline HfO₂ with an oxide layer of 75% La and 25% Tc", "family": "dipole layers between amorphous silica and largely crystalline hafnia", "design": {"dopant": "La", "codopant": "Tc", "share": 25}, "added_cations_1e14_per_cm2": {"La": 5.44, "Tc": 1.81}, "method": "Learned potentials made this structure. NEP89 quenched the two films, and PET-MAD relaxed them, and then, with every mass set to 25 u, melted the middle of the stack at 5000 K, held it at 3200 K for 4.5 ps, cooled it to 1400 K in 9 ps and then to 100 K, and relaxed it. r²SCAN at 500 eV (PAW, Γ point, dipole correction) then relaxed it for up to 12 steps, towards 0.12 eV/Å. Atoms tagged 0 stayed where the potentials put them, and those tagged 2 moved as one body. The undoped stacks' and crystalline oxides' values were calculated beforehand in the DFT code, with the same PAW files. A threshold shift is the vacuum step of a blank, which is the same stack with a layer of HfO₂, less this stack's. In trials with Tc alone, no chain of bonds joined the silica to the hafnia in 8 of 11 cells. The shift of such a cell is that of two separate faces with the oxide between them, and not of a bonded gate stack.", "check_against_measurements": "This method missed its check: for six elements, differences between mean shifts were 0.32 V off, where 0.25 was allowed and predicting no change gives 0.44. That supports a large change's direction, and not its size. The other quantities are unchecked. No measured shift was compared for Tc.", "limits": "There is no silicon channel, gate metal or fixed charge, and the layer was put at the interface by hand. The potentials have no explicit long-range electrostatics. PET-MAD's energies favour large dipoles more than r²SCAN's do, so it probably exaggerates differences between layers. The slab's free faces can set its gap. The melt's height is fixed by an assumed volume for each oxide, which the added thickness mostly repeats.", "note": "This is one small glass. Its step scatters from glass to glass by 0.6 to 1.2 V, depending on the layer, so only the mean of many is a prediction. A state's shares are as the DFT code divides it among the atoms, and another division would give other shares.", "zero_of_the_shifts": "The blank only adds HfO₂ to HfO₂, which should shift nothing, yet its vacuum step lies 0.26 ± 0.05 V from that of the stack with no layer, for an unknown cause. So the zero of these shifts is unsure by about that much, and those from the blank were mostly more negative than the measured ones.", "threshold_shift_of_all_cells_V": {"mean": -0.511, "standard_error": 0.071, "cells": 113, "mean_from_the_stack_with_no_layer": -0.247}, "r2SCAN": {"vacuum_step_hafnia_less_silica_eV": -0.797, "slab_gap_eV": 1.106, "highest_filled_state_shares": {"O": 0.95, "Si": 0.0, "Hf": 0.04, "La": 0.0, "Tc": 0.0}, "lowest_empty_state_shares": {"O": 0.46, "Si": 0.0, "Hf": 0.01, "La": 0.02, "Tc": 0.5}, "threshold_shift_V": -0.48, "largest_force_left_eV_per_angstrom": 0.385, "dopants": {"La": {"effective_coordination_number": 5.31, "oxygen_bond_angstrom": 2.422, "share_of_its_oxygens_on_Si": 0.5, "share_of_its_oxygens_on_Hf": 0.38}, "Tc": {"effective_coordination_number": 4.44, "oxygen_bond_angstrom": 1.777, "share_of_its_oxygens_on_Si": 0.0, "share_of_its_oxygens_on_Hf": 0.6}}, "Si_O_Si_bridges": 43, "oxygens_on_one_Si": 10, "O_O_bonds": 0}, "structure_from_the_learned_potentials": {"cell_angstrom": [10.5, 10.5, 30.0], "elements": "O O O O O O Si O Si Si Si O O O O O Si Si Si O O O O O O Si Si Si O O O Si O O O O Si O O O O Si O O O O Si Si O O Si Si O O Si O O O O O Si Si Si Si O O O Si O O O Si O O Hf O O Hf Hf Hf O O O Hf O O O O Hf O O O Hf O O Hf O O O O Hf O Hf O O Hf O O O O O O Hf Hf Hf O Hf Hf O O O Hf Hf O Hf O O O Hf O Hf O O O O O O O O Hf Hf O O Hf O La O O O O O La Tc O O Tc O O O O La O La O La O O La", "tags": "010001100100101110101101100111011110100001101111011100001100000110101010222211121121122122122121222111221222211122111111122211121211212121222211111111111111111111111111", "positions_angstrom": [[2.609, 7.785, 8.3], [7.241, 5.267, 11.52], [5.663, 5.964, 8.517], [4.306, 8.141, 6.351], [8.296, 1.01, 6.188], [7.33, 7.988, 12.044], [8.554, 1.423, 11.91], [8.242, 5.737, 7.512], [5.286, 4.387, 8.45], [0.345, 5.83, 11.155], [10.488, 8.053, 6.465], [6.395, 3.799, 7.441], [0.501, 9.952, 13.522], [2.153, 3.563, 5.731], [5.502, 3.848, 10.068], [0.986, 9.668, 9.682], [2.202, 6.219, 13.457], [8.825, 5.439, 6.025], [1.241, 8.112, 9.168], [3.838, 4.085, 7.788], [4.62, 0.808, 10.354], [2.034, 6.088, 15.065], [0.274, 1.742, 6.021], [7.517, 2.532, 11.259], [6.362, 2.306, 15.036], [6.728, 1.001, 6.518], [0.624, 3.317, 6.266], [4.109, 0.199, 11.82], [7.83, 7.021, 9.713], [9.471, 0.7, 10.785], [6.477, 1.127, 8.146], [5.722, 0.212, 9.29], [1.172, 5.282, 12.471], [6.837, 9.951, 10.209], [5.694, 3.712, 12.817], [6.797, 8.0, 7.536], [1.027, 3.556, 9.404], [1.538, 8.068, 5.948], [9.853, 0.628, 8.216], [2.889, 5.972, 6.276], [6.051, 10.086, 6.094], [1.939, 9.298, 13.207], [0.965, 1.942, 9.776], [4.785, 4.361, 5.372], [3.979, 1.404, 12.856], [2.436, 4.01, 9.995], [5.509, 3.591, 14.521], [0.107, 0.566, 9.635], [9.567, 6.902, 5.727], [10.458, 4.53, 10.231], [6.812, 9.495, 11.772], [7.963, 6.693, 11.277], [9.976, 4.324, 5.696], [4.895, 9.647, 8.416], [7.15, 6.618, 8.329], [6.222, 2.207, 5.534], [10.072, 0.74, 18.437], [1.143, 6.998, 10.337], [7.487, 4.775, 5.262], [0.604, 3.731, 7.82], [3.409, 4.463, 6.254], [5.507, 8.925, 7.098], [6.265, 3.812, 5.82], [6.542, 3.828, 11.4], [7.493, 0.113, 16.589], [0.049, 7.833, 8.117], [9.308, 1.975, 13.196], [2.859, 7.511, 6.716], [9.492, 6.527, 11.711], [9.984, 9.557, 6.116], [7.735, 0.094, 12.575], [9.77, 0.587, 6.609], [8.924, 3.645, 22.724], [1.932, 8.896, 22.73], [7.175, 10.309, 23.209], [3.675, 1.25, 24.738], [0.344, 4.823, 21.116], [6.648, 9.026, 17.524], [1.42, 3.179, 20.204], [5.426, 2.397, 24.312], [5.581, 4.569, 18.761], [3.702, 10.156, 20.987], [3.68, 8.941, 24.689], [1.964, 8.783, 20.602], [2.016, 2.135, 18.541], [1.928, 6.174, 22.921], [7.178, 6.5, 24.733], [2.138, 7.394, 18.839], [7.176, 5.059, 23.208], [1.927, 3.646, 22.726], [8.976, 6.093, 19.76], [5.43, 3.643, 22.725], [3.676, 10.309, 23.212], [8.012, 4.554, 17.194], [8.926, 8.894, 22.727], [5.438, 3.703, 20.617], [0.178, 6.5, 24.735], [5.425, 0.922, 22.923], [7.177, 1.251, 24.734], [6.919, 7.53, 21.056], [8.95, 3.966, 20.471], [0.486, 9.339, 16.759], [8.926, 2.397, 24.309], [3.678, 3.692, 24.683], [5.914, 4.862, 15.452], [1.929, 7.645, 24.313], [1.927, 0.924, 22.922], [0.176, 1.252, 24.736], [3.679, 6.498, 24.734], [1.775, 7.707, 12.988], [10.25, 2.23, 20.751], [3.745, 7.674, 20.776], [0.177, 10.31, 23.212], [3.677, 5.059, 23.207], [0.496, 6.021, 19.335], [5.492, 10.151, 18.939], [3.735, 0.79, 19.028], [6.067, 5.849, 17.204], [7.78, 2.362, 19.724], [4.619, 1.925, 17.424], [3.975, 5.94, 17.195], [5.428, 7.646, 24.309], [1.927, 2.396, 24.311], [0.176, 8.942, 24.687], [5.502, 8.829, 20.612], [4.004, 4.996, 21.013], [2.85, 0.045, 17.059], [8.927, 0.921, 22.921], [3.832, 6.233, 19.358], [5.425, 8.894, 22.724], [8.767, 7.939, 20.697], [4.072, 2.294, 20.269], [5.428, 6.171, 22.919], [10.482, 10.036, 21.096], [7.174, 8.942, 24.684], [2.916, 9.482, 14.497], [7.177, 3.693, 24.685], [5.443, 7.453, 18.748], [0.174, 3.693, 24.682], [0.177, 5.061, 23.208], [8.928, 7.646, 24.312], [8.928, 6.173, 22.921], [10.356, 4.011, 18.898], [8.944, 0.576, 20.295], [3.612, 5.644, 12.958], [9.409, 0.351, 14.722], [7.363, 7.289, 16.872], [10.403, 6.387, 17.296], [2.708, 9.884, 11.858], [8.419, 9.224, 19.188], [5.3, 9.67, 12.333], [6.872, 2.203, 17.446], [9.488, 5.184, 16.41], [3.92, 3.257, 14.793], [2.254, 4.807, 19.072], [1.016, 0.324, 17.491], [0.815, 1.436, 16.147], [5.068, 9.001, 16.299], [7.164, 4.651, 21.14], [0.377, 7.505, 20.724], [4.516, 0.558, 15.206], [9.03, 5.824, 14.928], [2.842, 7.96, 16.384], [0.063, 3.919, 16.043], [3.248, 3.632, 12.042], [1.884, 10.196, 19.181], [7.226, 10.3, 21.152], [2.773, 3.8, 16.796]]}, "structure_after_r2SCAN": {"cell_angstrom": [10.5, 10.5, 30.0], "elements": "O O O O O O Si O Si Si Si O O O O O Si Si Si O O O O O O Si Si Si O O O Si O O O O Si O O O O Si O O O O Si Si O O Si Si O O Si O O O O O Si Si Si Si O O O Si O O O Si O O Hf O O Hf Hf Hf O O O Hf O O O O Hf O O O Hf O O Hf O O O O Hf O Hf O O Hf O O O O O O Hf Hf Hf O Hf Hf O O O Hf Hf O Hf O O O Hf O Hf O O O O O O O O Hf Hf O O Hf O La O O O O O La Tc O O Tc O O O O La O La O La O O La", "tags": "010001100100101110101101100111011110100001101111011100001100000110101010222211121121122122122121222111221222211122111111122211121211212121222211111111111111111111111111", "positions_angstrom": [[2.609, 7.785, 8.3], [7.294, 5.263, 11.433], [5.663, 5.964, 8.517], [4.306, 8.141, 6.351], [8.296, 1.01, 6.188], [7.348, 7.995, 12.03], [8.628, 1.456, 11.858], [8.242, 5.737, 7.512], [5.286, 4.387, 8.45], [0.351, 5.837, 11.118], [10.488, 8.053, 6.465], [6.395, 3.799, 7.441], [0.643, 9.947, 13.126], [2.153, 3.563, 5.731], [5.534, 3.812, 10.002], [1.013, 9.681, 9.647], [2.327, 6.191, 13.307], [8.825, 5.439, 6.025], [1.248, 8.122, 9.157], [3.838, 4.085, 7.788], [4.713, 0.863, 10.301], [2.2, 5.998, 14.904], [0.274, 1.742, 6.021], [7.584, 2.538, 11.19], [6.51, 2.517, 14.785], [6.728, 1.001, 6.518], [0.624, 3.317, 6.266], [4.187, 0.212, 11.713], [7.85, 7.052, 9.692], [9.493, 0.687, 10.734], [6.477, 1.127, 8.146], [5.77, 0.192, 9.265], [1.208, 5.303, 12.411], [6.875, 9.923, 10.183], [5.686, 3.717, 12.623], [6.797, 8.0, 7.536], [1.012, 3.565, 9.389], [1.538, 8.068, 5.948], [9.853, 0.628, 8.216], [2.889, 5.972, 6.276], [6.051, 10.086, 6.094], [2.104, 9.32, 12.983], [0.992, 1.953, 9.769], [4.785, 4.361, 5.372], [3.928, 1.423, 12.714], [2.421, 4.067, 9.915], [5.604, 3.768, 14.3], [0.139, 0.571, 9.611], [9.567, 6.902, 5.727], [10.441, 4.533, 10.215], [6.897, 9.524, 11.757], [7.99, 6.708, 11.25], [9.976, 4.324, 5.696], [4.895, 9.647, 8.416], [7.15, 6.618, 8.329], [6.222, 2.207, 5.534], [10.364, 0.985, 17.956], [1.155, 7.014, 10.329], [7.487, 4.775, 5.262], [0.604, 3.731, 7.82], [3.409, 4.463, 6.254], [5.507, 8.925, 7.098], [6.265, 3.812, 5.82], [6.599, 3.828, 11.285], [7.735, 0.214, 16.1], [0.049, 7.833, 8.117], [9.454, 2.011, 13.09], [2.859, 7.511, 6.716], [9.516, 6.554, 11.691], [9.984, 9.557, 6.116], [7.838, 0.117, 12.542], [9.77, 0.587, 6.609], [9.25, 3.833, 22.24], [2.257, 9.084, 22.246], [7.5, 10.498, 22.725], [4.0, 1.438, 24.254], [0.666, 4.98, 20.588], [6.952, 9.191, 17.16], [1.993, 3.375, 20.042], [5.752, 2.585, 23.828], [5.761, 4.837, 18.404], [4.004, 10.336, 20.539], [4.005, 9.13, 24.205], [2.228, 8.953, 20.136], [2.238, 2.3, 18.207], [2.253, 6.362, 22.437], [7.503, 6.689, 24.249], [2.391, 7.56, 18.408], [7.501, 5.248, 22.724], [2.252, 3.835, 22.242], [9.244, 6.354, 19.401], [5.755, 3.831, 22.241], [4.001, 10.497, 22.728], [8.06, 4.766, 16.786], [9.251, 9.082, 22.243], [5.704, 3.829, 20.144], [0.503, 6.689, 24.251], [5.75, 1.111, 22.439], [7.502, 1.44, 24.25], [7.222, 7.722, 20.584], [9.268, 4.183, 19.933], [0.913, 9.684, 16.34], [9.251, 2.586, 23.825], [4.003, 3.88, 24.199], [6.054, 5.136, 15.007], [2.254, 7.834, 23.829], [2.252, 1.112, 22.438], [0.501, 1.44, 24.252], [4.004, 6.687, 24.25], [1.97, 7.716, 12.981], [10.664, 2.496, 20.195], [3.992, 7.818, 20.355], [0.502, 10.499, 22.728], [4.002, 5.248, 22.723], [0.724, 6.24, 18.871], [5.762, 10.267, 18.555], [4.053, 1.008, 18.692], [6.274, 6.049, 16.793], [8.12, 2.525, 19.294], [5.165, 2.172, 17.436], [4.173, 6.134, 16.81], [5.753, 7.834, 23.825], [2.252, 2.585, 23.827], [0.501, 9.13, 24.203], [5.739, 8.931, 20.157], [4.266, 5.128, 20.582], [3.268, 0.454, 16.692], [9.252, 1.109, 22.437], [4.084, 6.364, 18.937], [5.75, 9.083, 22.24], [9.045, 8.209, 20.244], [4.026, 2.56, 20.041], [5.753, 6.36, 22.435], [10.845, 10.253, 20.608], [7.499, 9.131, 24.2], [3.065, 9.674, 14.238], [7.502, 3.882, 24.201], [5.674, 7.619, 18.344], [0.499, 3.882, 24.198], [0.502, 5.25, 22.724], [9.252, 7.834, 23.828], [9.253, 6.361, 22.437], [10.312, 4.449, 18.171], [9.308, 0.819, 19.84], [3.706, 5.635, 12.733], [9.707, 0.302, 14.533], [7.631, 7.452, 16.527], [10.655, 6.665, 16.846], [2.886, 9.77, 11.6], [8.728, 9.457, 18.666], [5.408, 9.793, 12.357], [7.321, 2.388, 17.028], [9.642, 5.388, 16.138], [4.054, 3.355, 14.64], [2.454, 4.945, 18.691], [1.394, 0.696, 17.101], [1.219, 1.768, 15.729], [5.318, 9.117, 15.948], [7.437, 4.763, 20.638], [0.651, 7.711, 20.29], [4.83, 0.695, 14.906], [9.133, 6.086, 14.707], [3.106, 8.167, 16.067], [0.126, 4.119, 15.574], [3.271, 3.593, 11.906], [2.213, 10.32, 18.674], [7.627, 10.468, 20.678], [2.647, 4.113, 16.357]]}, "run_times": ["melt and quench of 2 cells with the learned potential PET-MAD, 64 runs (168 atoms): 2,134 to 11,784 s each on 4 vCPUs (AMD EPYC, Intel Xeon).", "r²SCAN relaxation, 128 runs (168 atoms): 155 to 1,141 s each on 16 vCPUs (AMD EPYC, Intel Xeon).", "HSE06 single point, 4 runs (168 atoms): 984 to 2,833 s each on 16 vCPUs (AMD EPYC, Intel Xeon)."]}